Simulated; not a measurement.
{"formula": "CrGeOS", "space_group": "Amm2", "property": "plasma frequency and Fermi velocity", "method": {"name": "r²SCAN+rVV10", "program": "The DFT code and BoltzTraP2 26.3.1", "known_error": "In our tests on 28 metals, its plasma frequencies missed the measured ones by 13% in the median and were mostly too high, most of all in the magnets Fe and FeSn, at 1.7 and 2.6 times the measured."}, "notes": ["BoltzTraP2 interpolated the bands from 1145 irreducible k-points. The sums over the Fermi surface are at 300 K, without spin–orbit coupling. The plasma frequency is Drude's, unscreened. All electrons are taken to have one mean free path λ, which isn't calculated. Correlations that make electrons heavier are left out.", "These are the figures of the magnetic order that is given, and can change much with that order.", "The remaining notes are on the crystal's structure and ground state.", "Without a U, r²SCAN+rVV10 can turn an insulating sulfide or selenide with moments into a metal, as r²SCAN did GaV₄S₈ in our tests, though most such metals had no gap in HSE06 either.", "r²SCAN+rVV10 can give a metal moments that are too large, or that the real one lacks, and can choose the wrong order."], "caution": "The crystal's structure or ground state is in some doubt; see the notes after the results.", "structure": {"cell": {"a": 2.843, "b": 3.004, "c": 15.08}, "sites": [["Cr", "2a", 0, 0, 0], ["Ge", "2b", 0.5, 0, 0.2107], ["O", "2b", 0.5, 0, 0.089], ["S", "2b", 0.5, 0, 0.4207]], "relaxed_in": "r²SCAN+rVV10", "starting_structure": "a calculated one from the Alexandria database"}, "values": {"plasma_frequency_eV": 4.45, "rms_fermi_velocity_1e5_m_per_s": 7.73, "resistivity_times_mean_free_path_1e-16_ohm_m2": 22.4, "lowest_plasma_frequency_eV": 0.59, "highest_plasma_frequency_eV": 5.73, "resistivity_times_mean_free_path_along_best_axis_1e-16_ohm_m2": 14.7, "resistivity_times_mean_free_path_along_worst_axis_1e-16_ohm_m2": 882}, "ground_state": {"method": "r²SCAN+rVV10", "program": "dft", "energy_above_hull_meV_per_atom": 458, "magnetic_order": "antiferromagnetic"}, "notes_on_the_results": {"notes": ["The plasma frequency is 5.73 eV along a, 5.11 along b and 0.59 along c, with a root mean square of 4.45. On their own k-mesh, these sums have 0.20 states per eV and atom at the Fermi level.", "The resistivity times λ is 14.7 × 10⁻¹⁶ Ω m² along a, 15.4 along b and 882 along c, with a harmonic mean of 22.4.", "The remaining notes are on the crystal's structure and ground state.", "Another structure of this formula, one from Alexandria in space group Cm, lies 71 meV per atom below the crystal.", "In its magnetic order, a distortion strains the crystal by up to 0.6% and shifts atoms by up to 0.03 Å, which is averaged out in the structure that is given."]}, "run_times": {"this_property": ["r²SCAN+rVV10 single point with band energies, 5 runs (8 atoms, 720 k-points, spin-polarised): from 21 s (bands at 168 k-points) to 55 s (bands at 1,145 k-points) on 16 vCPUs (AMD EPYC), summing to 2.8 min.", "BoltzTraP2, band interpolation and Boltzmann transport, 3 runs (8 atoms, 8 bands): from 7 s (168 irreducible k-points) to 9 s (1,145 irreducible k-points) on 4 vCPUs (AMD EPYC), summing to 24 s.", "Together these used 47 vCPU-minutes."]}}